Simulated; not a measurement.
{"formula": "ScNiIrSi2", "space_group": "I-4m2", "property": "magnetic moments under pressure", "method": {"name": "r²SCAN, from cells of slightly less and more volume with the shape and atoms relaxed, at 0 K", "program": "dft", "known_error": "In our tests of r²SCAN on three strongly magnetic metals, the net moment's fall with pressure was within 12% of the measured one in two of them, but three times too small in YFe₂, and in 29 crystals whose d ln m/d ln V was 1 or more, another meta-GGA found no magnetic order in half, and typically differed by a factor of two in the rest."}, "notes": ["The values leave out spin–orbit coupling."], "caution": "The crystal's structure or ground state is in some doubt; see the notes after the results.", "structure": {"cell": {"a": 3.856, "c": 9.878}, "sites": [["Sc", "2a", 0, 0, 0], ["Ni", "2c", 0, 0.5, 0.25], ["Ir", "2d", 0, 0.5, 0.75], ["Si", "4e", 0, 0, 0.383]], "relaxed_in": "r²SCAN", "starting_structure": "a calculated one from the Open Quantum Materials Database"}, "values": {"log_moment_slope_with_log_volume": 12.6, "hydrostatic_bulk_modulus_GPa": 165}, "ground_state": {"method": "r²SCAN", "program": "dft", "energy_above_hull_meV_per_atom": 33, "magnetic_order": "antiferromagnetic"}, "notes_on_the_results": {"notes": ["With 2% less and more volume (steps of 0.02 in ln V), and the shape and atoms relaxed, in the same magnetic order, the pressure changes by +3.41 and −3.17 GPa, which is a bulk modulus of 165 GPa. Each 1% of volume changes a by 0.44% and c by 0.11%.", "The integral of the spin density's size, which is 0.08 μB per atom, changes by −27.84% when squeezed and by +22.69% when stretched, so d ln m/d ln V is 12.63.", "The remaining notes are on the crystal's structure and ground state.", "DFT often gives a metal weak moments that the real one lacks, so this one's may not be real."]}, "run_times": {"this_property": ["r²SCAN relaxation in a fixed cell, 6 runs (10 atoms, 600 k-points, spin-polarised): from 18 s (2 steps) to 79 s (3 steps) on 16 vCPUs, summing to 5.2 min."]}}